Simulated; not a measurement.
{"formula": "HfSnSe4", "space_group": "C2/m", "property": "orbital make-up of the electronic states", "method": {"name": "r²SCAN+rVV10, with Löwdin's projections of the states", "program": "our DFT code", "known_error": "In our tests on 61 crystals, our DFT code and VASP agreed within 0.05 eV on a centre and 1 point on a share nine times in ten, but another choice of orbitals often changes a share by 10 to 60% of itself, and typically moves a centre by 0.1 eV, or by 0.3 for an early metal's d and 0.7 for a metal's p."}, "notes": ["Our DFT code projects the states on free atoms' orbitals, made orthogonal by Löwdin's method, and our own script averages over energy, so counts and shares are approximate.", "A shell's centre is the mean energy of the middle 80% of its filled states, over all its element's atoms, and its marks are the means around their 10% and 90% points. Its count includes its share of the bonds, so a formally empty shell has one too.", "Energies are from the Fermi level, and states are counted down to −17 eV. A shell may have gaps between its marks, so its centre is a mean and needn't be a level. Weight in a distant band can pull a mark far out, and the centre too.", "Densities of states are of both spins, and are converged to about 5%, except beside narrow peaks and in dips. Those at the Fermi level are averaged over about 0.1 eV, so beside a steep edge they take in its tail.", "The rest of the states lies in shells that aren't named, such as most elements' outer s, or in no orbital, as between the atoms. Most metals' empty p shells aren't projected on, so their neighbours' counts and shares take in part of that weight.", "These states are calculated without spin–orbit coupling, which would split Hf 5d, Se 4p and Sn 5p."], "caution": "The crystal's structure or ground state is in some doubt; see the notes after the results.", "values": {"filled_shells": {"Hf 5d": {"electrons_per_atom": 2.5, "centre_eV": null, "lower_mark_eV": null, "upper_mark_eV": -1.2}, "Sn 5s": {"electrons_per_atom": 1.3, "centre_eV": -7.72, "lower_mark_eV": -13.5, "upper_mark_eV": -5.5}, "Sn 5p": {"electrons_per_atom": 2.0, "centre_eV": null, "lower_mark_eV": null, "upper_mark_eV": -2.1}, "Se 4p": {"electrons_per_atom": 4.5, "centre_eV": -2.2, "lower_mark_eV": -4.6, "upper_mark_eV": -0.6}}, "states_at_the_fermi_level_per_eV_per_atom": 0.12, "mean_states_per_eV_per_atom_in_ranges_from_the_fermi_level": {"−1.5 to 0 eV": 0.77, "−0.3 to 0 eV": 0.34, "0 to 0.3 eV": 0.061, "0 to 1.5 eV": 0.16}, "shares_at_the_fermi_level_percent": {"Se 4p": 81, "Sn 5s": 8, "Hf 5d": 7, "Sn 5p": 1, "the rest": 3}, "states_at_the_fermi_level_per_eV_per_atom_of_its_element": {"Hf 5d": 0.054, "Sn 5s": 0.06, "Sn 5p": 0.007, "Se 4p": 0.15}}, "structure": {"cell": {"a": 12.733, "b": 3.778, "c": 6.645, "beta": 98.77}, "sites": [["Hf", "2a", 0, 0, 0], ["Sn", "2d", 0, 0.5, 0.5], ["Se", "4i", 0.1245, 0, 0.3702], ["Se", "4i", 0.3756, 0, 0.1219]], "relaxed_in": "r²SCAN+rVV10", "starting_structure": "a calculated one from the Alexandria database"}, "ground_state": {"method": "r²SCAN+rVV10", "program": "our DFT code", "energy_above_hull_meV_per_atom": 60, "magnetic_order": "none"}, "notes_on_the_results": {"notes": ["Part of Hf 5d lies far down, among the s bands, which pull its lower mark down to −11.0 eV, and can pull its centre too, which comes out at −3.31 eV, so neither is given as a value.", "Part of Sn 5p lies far down, among the s bands, which pull its lower mark down to −12.9 eV, and can pull its centre too, which comes out at −5.49 eV, so neither is given as a value.", "Within 1.5 eV of the Fermi level the density of states, per eV and atom and averaged over about 0.1 eV, is highest (1.20) at −0.80 eV. Within 1.5 eV of the Fermi level it is lowest (0.059) at +0.20 eV.", "The remaining notes are on the crystal's structure and ground state.", "The ground state's bands, in r²SCAN+rVV10, touch or overlap only slightly, and that functional can close a real gap."]}, "run_times": {"this_property": ["Our DFT code, r²SCAN+rVV10 single point with density of states (6 atoms, 600 k-points, 3,240-point k-mesh for the density of states): 41 s on 16 vCPUs (AMD EPYC)."]}}